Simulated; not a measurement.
{"formula": "Cu2CoGeS4", "space_group": "I-42m", "property": "relaxed structure and formation energy", "method": {"name": "r²SCAN", "program": "dft", "known_error": "On compounds other than oxides and halides in our tests, it missed measured formation enthalpies by 0.06 eV per atom and volumes by 1.6% on average. Its competing phases and elements may have used one too. Put on one zero, their energies agreed within 0.13 meV per atom in nine of ten, but about one magnetic run in fifty ended in another state."}, "notes": ["A learned potential took the relaxation's first steps, and DFT finished it. No distortion of lower symmetry was looked for, except any that an order of spins or orbitals brings, so the crystal may be unstable against one.", "The hull is built from a list of measured and predicted phases of these elements, in the same method. Most of those were relaxed by a learned potential and then loosely by DFT, which in a few left the potential's cell as it was.", "In our tests the cohesive energies of 22 transition metals missed by 0.4 eV per atom on average, and a compound carries its elements' errors in proportion.", "Our list of phases has no other structure of this formula, so none was compared.", "Its gap is called direct or indirect in the zone of the magnetic cell, which is twice as large as the crystal's primitive cell and folds its bands.", "r²SCAN can choose the wrong magnetic order, or give one to a crystal that really has none."], "caution": "Some of these results are doubtful; see the notes after them.", "values": {"formation_energy_eV_per_atom": -0.457, "energy_above_hull_meV_per_atom": 0, "cohesive_energy_eV_per_atom": 3.98, "band_gap_eV": 0.68, "gap_is_direct": false, "least_direct_gap_eV": 0.77, "density_g_per_cm3": 4.43, "volume_Å3_per_atom": 18.14, "magnetic_order": "antiferromagnetic", "kind_of_order_is_decided_in_this_method": true, "net_moment_μB_per_formula_unit": 0.0, "dimensions_of_bonding": 3, "is_polar": false, "nearest_neighbours_Å": {"Ge–S": 2.26, "Cu–S": 2.27, "Co–S": 2.29}, "neighbours": {"Cu": "4 S at 2.27 Å [CuS₄ tetrahedron]", "Co": "4 S at 2.29 Å [CoS₄ tetrahedron]", "Ge": "4 S at 2.26 Å [GeS₄ tetrahedron]", "S": "1 Ge at 2.26 Å, 2 Cu at 2.27 Å and 1 Co at 2.29 Å"}, "shortest_distances_of_other_pairs_Å": {"Cu–Cu": 3.71, "Co–Ge": 3.71, "Cu–Co": 3.72, "Cu–Ge": 3.72}, "lowest_mixture_of_other_formulas": [{"formula": "Cu3GeS4", "space_group": "I-42m", "share_of_atoms": 0.625, "formation_energy_eV_per_atom": -0.429, "structure_is_from": "Alexandria"}, {"formula": "CuCo5S8", "space_group": "F-43m", "share_of_atoms": 0.219, "formation_energy_eV_per_atom": -0.529, "structure_is_from": "the Materials Project"}, {"formula": "Co2Ge3S3", "space_group": "R-3", "share_of_atoms": 0.125, "formation_energy_eV_per_atom": -0.415, "structure_is_from": "the Materials Project"}, {"formula": "CoS", "space_group": "F-43m", "share_of_atoms": 0.031, "formation_energy_eV_per_atom": -0.51, "structure_is_from": "our own calculations"}], "energy_above_that_mixture_meV_per_atom": -6}, "measured": ["Measured at an unlisted temperature: a = 5.296 Å and c = 10.471 Å (Gulay et al., Journal of Alloys and Compounds 377, 306, 2004; COD 1533604). The relaxed volume is 1.2% smaller. In the measured cell, the relaxed fractional coordinates put every atom within 0.08 Å of its measured place.", "Measured: density 4.37 g/cm³ (tetragonal, X-ray density).", "Measured: density 4.36 g/cm³ (tetragonal, from X-ray lattice parameters).", "Measured: density 4.348 g/cm³ (tetragonal, from X-ray lattice parameters).", "Measured: volume 18.35 Å³/atom (diffraction)."], "structure": {"cell": {"a": 5.25, "c": 10.531}, "sites": [["Cu", "4d", 0, 0.5, 0.25], ["Co", "2a", 0, 0, 0], ["Ge", "2b", 0, 0, 0.5], ["S", "8i", 0.2475, 0.2475, 0.3745]], "relaxed_in": "r²SCAN", "before_relaxation": {"source": "a measured one from the Crystallography Open Database", "space_group": "I-42m", "cell": {"a": 5.296, "c": 10.471}, "sites": [["Cu", "4d", 0, 0.5, 0.25], ["Co", "2a", 0, 0, 0], ["Ge", "2b", 0, 0, 0.5], ["S", "8i", 0.245, 0.245, 0.368]]}}, "notes_on_the_results": {"notes": ["Through its 4 S, Cu shares corners with 4 Cu (Cu–S–Cu 110°), 4 Co and 4 Ge. Through its 4 S, Co shares corners with 8 Cu and 4 Ge. Through its 4 S, Ge shares corners with 8 Cu and 4 Co.", "The formation energy is relative to fcc Cu, ferromagnetic fcc Co (lower in r²SCAN than its usual form), diamond Ge and orthorhombic S₈.", "The relaxed crystal is itself among the listed phases, one from the Materials Project, and the Materials Project or the COD lists a sample in its space group.", "Without a U, the gap in r²SCAN of a compound with moments on an open d shell can be several times too narrow."]}, "run_times": {"relaxation_and_ground_state": ["r²SCAN single point, 8 runs: from 8 s (8 atoms, 147 k-points, light settings) to 39 s (16 atoms, 64 k-points, spin-polarised, light settings) on 4 vCPUs, summing to 3.1 min.", "r²SCAN single point, 2 runs (16 atoms, spin-polarised): 10 s (64 k-points, light settings) and 20 s (144 k-points) on 16 vCPUs (AMD EPYC).", "r²SCAN relaxation (8 atoms, 147 k-points, spin-polarised, 5 steps): 19 s on 4 vCPUs (AMD EPYC).", "r²SCAN single point with band energies, 3 runs (16 atoms, 144 k-points, spin-polarised): from 23 s (bands at 15 k-points) to 67 s (bands at 142 k-points) on 16 vCPUs (AMD EPYC), summing to 2.1 min.", "Together these used 55 vCPU-minutes."]}}